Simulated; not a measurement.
{"formula": "Li2PaCl6", "space_group": "P4_2/mnm", "property": "orbital make-up of the electronic states", "method": {"name": "r²SCAN, with Löwdin's projections of the states", "program": "our DFT code", "known_error": "In our tests on 61 crystals, our DFT code and VASP agreed within 0.05 eV on a centre and 1 point on a share nine times in ten, but another choice of orbitals often changes a share by 10 to 60% of itself, and typically moves a centre by 0.1 eV, or by 0.3 for an early metal's d and 0.7 for a metal's p."}, "notes": ["Our DFT code projects the states on free atoms' orbitals, made orthogonal by Löwdin's method, and our own script averages over energy, so counts and shares are approximate.", "A shell's centre is the mean energy of the middle 80% of its filled states, over all its element's atoms, and its marks are the means around their 10% and 90% points. Its count includes its share of the bonds, so a formally empty shell has one too.", "Energies are from the valence-band top, and states are counted down to −12 eV, or −17 for Pa 6d and Cl 3p. A shell may have gaps between its marks, so its centre is a mean and needn't be a level. Weight in a distant band can pull a mark far out, and the centre too.", "In reality the 5f states of Pa are much changed by spin–orbit coupling and by correlation, which are left out, so their figures are only a rough guide.", "The shares of the highest filled and the lowest empty state are means over any states that are degenerate with them. Those within 0.3 eV can differ, since a flatter band nearby can outweigh that state.", "The rest of the states lies in shells that aren't named, such as most elements' outer s, or in no orbital, as between the atoms. Most metals' empty p shells aren't projected on, so their neighbours' counts and shares take in part of that weight.", "The d shell of Pa is wide enough to take in part of the neighbours' states, so its weight in the filled states can be too high.", "The remaining notes are on the crystal's structure and ground state.", "Few compounds of Pa have been made, so a missing competing phase is likelier than usual.", "A partly filled 5f shell has several states in r²SCAN, and a calculation can end in one that is up to 0.1 eV per atom above the lowest, with another gap and another ranking of the magnetic orders.", "r²SCAN puts the filled 5f levels of protactinium too high and the empty ones too low, so the real gap may be much wider than r²SCAN's, as it was by 1.5 to 2 eV in our tests of three dioxides.", "With spin–orbit coupling a gap in r²SCAN is usually too narrow, so it needn't be nearer the real one than the gap without.", "r²SCAN can choose the wrong magnetic order, or give one to a crystal that really has none."], "caution": "The crystal's structure or ground state is in some doubt; see the notes after the results.", "structure": {"cell": {"a": 6.207, "c": 11.594}, "sites": [["Li", "4e", 0, 0, 0.3344], ["Pa", "2a", 0, 0, 0], ["Cl", "4f", 0.3041, 0.3041, 0], ["Cl", "8j", 0.2982, 0.2982, 0.3297]], "relaxed_in": "r²SCAN", "starting_structure": "a calculated one from the Open Quantum Materials Database"}, "values": {"filled_shells": {"Pa 6d": {"electrons_per_atom": 2.1, "centre_eV": null, "lower_mark_eV": null, "upper_mark_eV": -3.9}, "Pa 5f": {"electrons_per_atom": 1.8, "centre_eV": -1.54, "lower_mark_eV": -4.2, "upper_mark_eV": 0.0}, "Cl 3p": {"electrons_per_atom": 5.4, "centre_eV": -4.02, "lower_mark_eV": -5.3, "upper_mark_eV": -3.2}}, "shares_within_0.3_eV_of_the_valence_band_top_percent": {"Pa 5f": 99}, "shares_within_0.3_eV_of_the_conduction_band_bottom_percent": {"Pa 5f": 87, "Cl 3p": 10, "the rest": 3}, "shares_of_the_highest_filled_state_percent": {"Pa 5f": 99}, "shares_of_the_lowest_empty_state_percent": {"Pa 5f": 87, "Cl 3p": 9, "the rest": 3}, "other_spins_edge_below_the_valence_band_top_eV": 2.64, "other_spins_edge_above_the_conduction_band_bottom_eV": 0.33, "top_and_bottom_have_opposite_spins": false}, "ground_state": {"method": "r²SCAN", "program": "our DFT code", "energy_above_hull_meV_per_atom": 0, "magnetic_order": "ferromagnetic", "kind_of_order_is_decided_in_this_method": false}, "notes_on_the_results": {"notes": ["Part of Pa 6d lies far down, among the s bands, which pull its lower mark down to −16.3 eV, and can pull its centre too, which comes out at −6.95 eV, so neither is given as a value.", "The remaining notes are on the crystal's structure and ground state.", "The ground state's moments on protactinium are the spins alone, without the orbital moments that spin–orbit coupling brings. The real moments on protactinium, and their order, may be quite different, or they may vanish.", "The magnetic order is undecided, since the lowest states are too close to rank with confidence."]}, "run_times": {"this_property": ["Our DFT code, r²SCAN single point with density of states (18 atoms, 48 k-points, 405-point k-mesh for the density of states, spin-polarised): 34 s on 16 vCPUs (Intel Xeon)."]}}